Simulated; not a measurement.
{"formula": "Sr2ScPd4Ga3", "space_group": "P-4m2", "property": "relaxed structure and formation energy", "method": {"name": "r²SCAN", "program": "dft", "known_error": "On alloys and other crystals with few anions or none in our tests, it missed measured formation enthalpies by 0.05 eV per atom and volumes by 1.5% on average. Its competing phases and elements may have used any of our builds. Put on one zero, their energies agreed within 0.13 meV per atom in nine of ten, but about one magnetic run in fifty ended in another state."}, "notes": ["A learned potential took the relaxation's first steps, and DFT finished it. No distortion of lower symmetry was looked for, except any that an order of spins or orbitals brings, so the crystal may be unstable against one.", "The hull is built from a list of measured and predicted phases of these elements, in the same method. Most of those were relaxed by a learned potential and then loosely by DFT, which in a few left the potential's cell as it was.", "In our tests the cohesive energies of 22 transition metals missed by 0.4 eV per atom on average, and a compound carries its elements' errors in proportion.", "The states at the Fermi level are averaged over about 0.1 eV.", "A label such as Pd1 counts that element's sites, in the structure's order.", "Our list of phases has no other structure of this formula, so none was compared."], "structure": {"cell": {"a": 4.312, "c": 11.07}, "sites": [["Sr", "2g", 0, 0.5, 0.264], ["Sc", "1a", 0, 0, 0], ["Pd", "1c", 0.5, 0.5, 0.5], ["Pd", "1d", 0, 0, 0.5], ["Pd", "2g", 0, 0.5, 0.8545], ["Ga", "1b", 0.5, 0.5, 0], ["Ga", "2g", 0, 0.5, 0.6202]], "relaxed_in": "r²SCAN", "before_relaxation": {"source": "a calculated one from the Alexandria database", "space_group": "P-4m2", "cell": {"a": 4.36, "c": 11.08}, "sites": [["Sr", "2g", 0, 0.5, 0.2637], ["Sc", "1a", 0, 0, 0], ["Pd", "1c", 0.5, 0.5, 0.5], ["Pd", "1d", 0, 0, 0.5], ["Pd", "2g", 0, 0.5, 0.8553], ["Ga", "1b", 0.5, 0.5, 0], ["Ga", "2g", 0, 0.5, 0.6213]]}}, "values": {"formation_energy_eV_per_atom": -0.763, "energy_above_hull_meV_per_atom": 35, "cohesive_energy_eV_per_atom": 4.02, "band_gap_eV": 0.0, "states_at_fermi_level_per_eV_per_atom": 0.61, "unenhanced_sommerfeld_coefficient_mJ_per_K2_per_mol_of_atoms": 1.45, "density_g_per_cm3": 6.9, "volume_Å3_per_atom": 20.58, "magnetic_order": "none", "dimensions_of_bonding": 3, "is_polar": false, "nearest_neighbours_Å": {"Pd–Ga": 2.53, "Sc–Pd": 2.69, "Sr–Ga": 3.31}, "neighbours": {"Sr": "6 Ga (4 at 3.31 and 2 at 3.63 Å), 8 Pd (4 at 3.32 and 4 at 3.39 Å) and 2 Sc at 3.63 Å", "Sc": "4 Pd at 2.69 Å, 4 Ga at 3.05 Å and 4 Sr at 3.63 Å [distorted cuboctahedron]", "Pd1 and Pd2": "4 Ga at 2.53 Å, 4 Pd at 3.05 Å and 4 Sr at 3.39 Å [distorted cuboctahedron]", "Pd3": "3 Ga (1 at 2.59 and 2 at 2.69 Å), 2 Sc at 2.69 Å and 4 Sr at 3.32 Å", "Ga1": "4 Pd at 2.69 Å, 4 Sc at 3.05 Å and 4 Sr at 3.63 Å [distorted cuboctahedron]", "Ga2": "5 Pd (4 at 2.53 and 1 at 2.59 Å) and 4 Sr at 3.31 Å"}, "lowest_mixture_of_other_formulas": [{"formula": "Sr3Pd3Ga2", "space_group": "Pnma", "share_of_atoms": 0.4, "formation_energy_eV_per_atom": -0.717, "structure_is_from": "Alexandria"}, {"formula": "ScPdGa", "space_group": "Pnma", "share_of_atoms": 0.3, "formation_energy_eV_per_atom": -0.892, "structure_is_from": "the Materials Project"}, {"formula": "SrPd3Ga2", "space_group": "P6/mmm", "share_of_atoms": 0.3, "formation_energy_eV_per_atom": -0.812, "structure_is_from": "OQMD"}], "energy_above_that_mixture_meV_per_atom": 35}, "notes_on_the_results": {"notes": ["The formation energy is relative to fcc Sr (ferromagnetic in r²SCAN, unlike the real metal; the moments lower that metal by about 8 meV per Sr atom), hcp Sc (ferromagnetic in r²SCAN, unlike the real metal; the moments lower that metal by about 40 meV per Sc atom), fcc Pd (ferromagnetic in r²SCAN, unlike the real metal; the moments lower that metal by about 10 meV per Pd atom) and α-Ga.", "No lower state came from starting with parallel spins."]}, "run_times": {"relaxation_and_ground_state": ["The learned potential PET-MAD, first guess at the structure, which DFT may not use (10 atoms): 18 s on 4 vCPUs (AMD EPYC).", "r²SCAN single point, 5 runs (10 atoms): from 18 s (144 k-points, light settings) to 49 s (432 k-points) on 4 vCPUs (Intel Xeon), summing to 3.0 min.", "r²SCAN relaxation (10 atoms, 196 k-points, 6 steps): 18 s on 16 vCPUs (Intel Xeon).", "r²SCAN single point with band energies (10 atoms, 256 k-points, bands at 121 k-points): 11 s on 16 vCPUs (AMD EPYC).", "Together these used 21 vCPU-minutes."]}}